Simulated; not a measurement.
{"formula": "Cs2AgBiCl6", "space_group": "Fm-3m", "property": "the elastic constants, and the bulk, shear and Young's moduli, in a hybrid", "method": {"name": "small strains in a hybrid, starting from the crystal as relaxed in r²SCANh", "program": "dft", "run_in": "r²SCANh", "as_run": ["The DFT code strained the relaxed crystal in r²SCANh. Its stresses are corrected for a coarse k-mesh by runs of r²SCAN."], "in_general": "The crystal is strained slightly along each independent direction, in the hybrid that relaxed it and its own magnetic order. Each cell's atoms are relaxed on a coarse k-mesh, and r²SCAN's change of stress on a fine one corrects for that, except in a magnetic or correlated insulator, or where a strain nearly closes r²SCAN's gap. The moduli are Hill's means at 0 K. The DFT code relaxes the crystal and each strained cell's atoms, and gives the stresses. Our own scripts combine them and fit the constants."}, "notes": ["The DFT code strained the relaxed crystal in r²SCANh. Its stresses are corrected for a coarse k-mesh by runs of r²SCAN."], "structure": {"cell": {"a": 10.812}, "sites": [["Cs", "8c", 0.25, 0.25, 0.25], ["Ag", "4a", 0, 0, 0], ["Bi", "4b", 0.5, 0.5, 0.5], ["Cl", "24e", 0.2502, 0, 0]], "relaxed_in": "r²SCANh", "starting_structure": "a measured one from the Crystallography Open Database"}, "values": {"bulk_modulus_in_GPa": 28, "shear_modulus_in_GPa": 10, "Young's_modulus_in_GPa": 28}, "notes_on_the_results": {"notes": ["Elastic constants in GPa (atoms relaxed under strains of about 1%): C₁₁ = 45.9, C₁₂ = 19.0, C₄₄ = 8.8.", "A polycrystal, by Hill's mean: bulk modulus 28.0 GPa, shear modulus 10.4 GPa, Young's modulus 27.8 GPa, Poisson's ratio 0.33.", "Held at the hybrid's lattice and not its own, and with its atoms relaxed, r²SCAN gives a bulk modulus of 28.3 GPa and a shear modulus of 10.5 GPa."]}, "run_times": {"this_calculation": ["r²SCAN relaxation in a fixed cell for the elastic constants, 3 runs (10 atoms, 4×4×4 k-mesh): from 38 s (3 steps) to 92 s (5 steps) on 4 vCPUs (AMD EPYC), summing to 3.6 min.", "r²SCANh relaxation in a fixed cell for the elastic constants, 2 runs (10 atoms, 16 k-points): 39 s (1 step) and 40 s (2 steps) on 16 vCPUs.", "r²SCAN single point for the elastic constants, 4 runs (10 atoms): from 7 s (16 k-points) to 13 s (4×4×4 k-mesh) on 4 vCPUs (AMD EPYC), summing to 43 s.", "Together these used 38 vCPU-minutes."]}}